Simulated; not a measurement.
{"formula": "Ir2S3", "space_group": "Pbcn", "property": "relaxed structure and ground state", "method": {"name": "rVV10", "program": "VASP 6.6.1", "in_general": "The crystal is relaxed with density functional theory in VASP, a plane-wave PAW code, using rVV10, a nonlocal van der Waals functional, with spin. DFT starts from a learned potential's guess (PET-MAD or PET-OMat) where that lies near the starting structure, and from the starting structure too where the guess goes far. A few collinear magnetic orders are tried wherever a moment survives, and the relaxation keeps the starting symmetry unless such an order lowers it. All this is at 0 K, for perfectly ordered crystals, without zero-point energy, spin–orbit coupling or a Hubbard U. VASP gives the energies, forces and stresses, and our own optimiser moves the atoms and the cell, with the stress corrected for the finite cutoff."}, "structure": {"cell": {"a": 8.63, "b": 6.127, "c": 6.265}, "sites": [["Ir", "8d", 0.1082, 0.249, 0.0295], ["S", "4c", 0, 0.5456, 0.25], ["S", "8d", 0.1503, 0.1092, 0.3909]], "relaxed_in": "rVV10", "starting_structure": "a calculated one from the Materials Project", "before_relaxation": {"space_group": "Pbcn", "cell": {"a": 8.514, "b": 6.04, "c": 6.175}, "sites": [["Ir", "8d", 0.108, 0.2492, 0.0296], ["S", "4c", 0, 0.5447, 0.25], ["S", "8d", 0.1501, 0.1094, 0.3911]]}}, "values": {"volume_Å3_per_atom": 16.56, "density_g_per_cm3": 9.64, "formation_energy_eV_per_atom": -0.399, "band_gap_eV": 0.69, "least_direct_gap_eV": 0.72, "magnetic_order": "none"}, "notes_on_the_results": {"notes": ["Relaxed Ir₂S₃: space group Pbcn, 20 atoms in the primitive cell, 16.56 Å³ per atom, 9.64 g/cm³", "Neighbours: Ir has 6 S at 2.35 to 2.47 Å [IrS₆ octahedron, angles 78 to 109°]. S1 has 4 Ir (2 at 2.35 and 2 at 2.47 Å). S2 has 4 Ir at 2.39 to 2.45 Å. The shortest Ir–Ir distance is 3.33 Å.", "Formation energy: −0.399 eV per atom, from fcc Ir (space group Fm-3m) and orthorhombic S₈ (space group Fddd).", "Magnetism: no moments survive from a start with parallel spins.", "Band gap (rVV10): 0.69 eV, indirect, from Γ to a point near k = (0, 0.23, 0). At their nearest, the two edges' k-points lie 0.23 Å⁻¹ apart. The least direct gap is 0.72 eV, at Γ. Here k is in the reciprocal axes of the conventional cell."]}, "run_times": {"this_calculation": ["VASP, rVV10 single point, 3 runs (20 atoms): from 68 s (3×3×3 k-mesh, spin-polarised, light settings) to 87 s (64 k-points) on 32 vCPUs (AMD EPYC), summing to 4.0 min.", "The learned potential PET-OMat, finite-difference Hessian to precondition DFT's relaxation (20 atoms): 9 s on 4 vCPUs (Intel Xeon).", "VASP, rVV10 relaxation (20 atoms, 36 k-points, 3 steps): 2.5 min on 32 vCPUs (AMD EPYC).", "VASP, rVV10 single point with band energies (20 atoms, 72 k-points, bands at 114 k-points): 3.5 min on 32 vCPUs (AMD EPYC).", "Together these used 5.4 vCPU-hours."]}}